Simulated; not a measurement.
{"formula": "ZnGa15", "space_group": "P-6m2", "property": "electric field gradients and quadrupole couplings", "method": {"name": "r²SCAN", "program": "dft", "known_error": "In our tests on 74 crystals, 83 quadrupole couplings of various elements lay typically 10% from the measured ones, and within 25% four times in five, though small ones can be far off."}, "notes": ["The gradients are for atoms at rest. Vzz is the tensor's principal value of largest size. A coupling is the size of eQVzz/h, for the isotope's tabulated quadrupole moment Q (Stone, IAEA, INDC(NDS)-0833, 2021). A site's number counts its element's sites in the structure's order."], "caution": "Some of these results are doubtful; see the notes after them.", "values": {"sites": {"Zn": {"Vzz_1e21_V_per_m2": -3.93, "asymmetry": 0.0, "isotope": "67Zn", "quadrupole_coupling_size_MHz": 11.6, "highest_NQR_line_MHz": 3.48}, "Ga1": {"Vzz_1e21_V_per_m2": -5.22, "asymmetry": 0.0, "Vzz_axis": "along c", "isotope": "69Ga", "quadrupole_coupling_size_MHz": 21.6, "highest_NQR_line_MHz": 10.8}, "Ga2": {"Vzz_1e21_V_per_m2": -2.15, "asymmetry": 0.0, "Vzz_axis": "along c", "isotope": "69Ga", "quadrupole_coupling_size_MHz": 8.87, "highest_NQR_line_MHz": 4.44}, "Ga3": {"Vzz_1e21_V_per_m2": -3.26, "asymmetry": 0.21, "Vzz_axis": "along c", "isotope": "69Ga", "quadrupole_coupling_size_MHz": 13.5, "highest_NQR_line_MHz": 6.79}, "Ga4": {"Vzz_1e21_V_per_m2": 3.8, "asymmetry": 0.19, "Vzz_axis": "at right angles to c", "isotope": "69Ga", "quadrupole_coupling_size_MHz": 15.7, "highest_NQR_line_MHz": 7.9}, "Ga5": {"Vzz_1e21_V_per_m2": -5.02, "asymmetry": 0.06, "Vzz_axis": "at 36° to its shortest bond (to Zn)", "isotope": "69Ga", "quadrupole_coupling_size_MHz": 20.8, "highest_NQR_line_MHz": 10.4}}}, "structure": {"cell": {"a": 6.504, "c": 8.077}, "sites": [["Zn", "1a", 0, 0, 0], ["Ga", "1b", 0, 0, 0.5], ["Ga", "2h", "1/3", "2/3", 0.2911], ["Ga", "3j", 0.4827, 0.5173, 0], ["Ga", "3k", 0.5234, 0.4766, 0.5], ["Ga", "6n", 0.8377, 0.1623, 0.2368]], "relaxed_in": "r²SCAN", "starting_structure": "a calculated one from the Alexandria database"}, "ground_state": {"method": "r²SCAN", "program": "dft", "energy_above_hull_meV_per_atom": 164, "magnetic_order": "none"}, "notes_on_the_results": {"notes": ["At Ga1, a coarser mesh of k-points changes the gradient by 7%.", "At Ga2, a coarser mesh of k-points changes the gradient by 13%.", "At Ga3, a coarser mesh of k-points changes the gradient by 6%.", "At Ga4, a coarser mesh of k-points changes the gradient by 5%.", "By Löwdin's projections, Ga1's p orbital along the axis of Vzz holds 0.66 electrons, and the two across it 0.53 each on average; Ga4's p orbital along the axis of Vzz holds 0.56 electrons, and the two across it 0.65 each on average; Ga5's p orbital along the axis of Vzz holds 0.72 electrons, and the two across it 0.57 each on average. These counts move charge from anions to cations, so they compare only between sites with like neighbours, and to about 0.03 electron. In our tests an imbalance of under 0.2 electron followed the gradient poorly.", "At Zn, a coarser mesh of k-points may change the gradient by up to a quarter, or by 0.04 × 10²¹ V/m² where it is small."]}, "run_times": {"this_property": ["r²SCAN single point with electric field gradients (16 atoms, 800 k-points): 22 s on 16 vCPUs (Intel Xeon).", "r²SCAN single point with electric field gradients (16 atoms, 384 k-points): 73 s on 4 vCPUs (Intel Xeon).", "r²SCAN single point (16 atoms, 900 k-points): 49 s on 16 vCPUs (Intel Xeon).", "Together these used 24 vCPU-minutes."]}}